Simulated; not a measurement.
{"molecule": "Ga(AsH3)", "what": "The cross section and rate for the ionisation of (arsine)gallium by electrons, with its polarisability, in the gas", "formula": "H3AsGa", "ligands": {"AsH3": "arsine"}, "about": "Each species is calculated as one molecule in vacuum, in its lowest form found. Molecules are chosen to fill series, and some have never been made.", "series": ["The ions of M(AsH3), in the gas", "The ions of GaL (L neutral), in the gas", "The ions of GaHₙ(AsH3), in the gas", "The ions of GaMeₙ(AsH3), in the gas", "The ions of GaClₙ(AsH3), in the gas"], "method": {"structure": "The lowest form found of the neutral, a doublet, from starts that the learned potential OrbMol-v2 proposed. It was relaxed in ωB97X-D3(BJ), in PySCF.", "cross_section": "The binary-encounter-Bethe (BEB) model of Kim and Rudd (Phys. Rev. A 50, 3954), a formula with no fitted constant, on the binding and kinetic energies of Hartree–Fock orbitals from PySCF 2.15.1. Those are in def2-TZVP. The level with the largest share (99%) of the orbital that ωB97X-D3(BJ)'s ion lacks is moved to ωB97M-V's vertical ionisation energy, as is any that lies above that, and the others keep Hartree–Fock's energies, which are often too deep. The rates depend strongly on those levels, so they're rougher than the peak. It's the total over all the ions that a collision gives, but leaves out excitation followed by autoionisation. Orbitals of like energies are listed together. Atoms beyond Ne have that basis uncontracted, and SBKJC core potentials, after Huo and Kim (Chem. Phys. Lett. 319, 576). Ionisation from those cores is left out.", "on_G₀W₀'s_levels": "The same sum, on ωB97X-D3(BJ)'s orbitals in that basis, with their binding energies from PySCF's G₀W₀ (density-fitted, by analytic continuation), and with no level moved. Each estimates a band of the photoelectron spectrum, without spin–orbit coupling, though beyond about 20 eV a real band often breaks up into satellites. Levels that DFT puts deeper than 40 eV only keep DFT's energies, and are marked so. A level's make-up is Löwdin's, in the free atoms' orbitals. Each spin has levels of its own, which only roughly stand for the ion's multiplets.", "dipole_and_polarisability": "ωB97M-V without its VV10 term, in PySCF, with all electrons in x2c-TZVPPall and diffuse functions. The polarisability is the electronic part alone, from the dipole in small static fields."}, "checks_against_measurements": ["On 13 measured peak cross sections of main-group molecules (etchants, CO2 and halides of Si, Ga, Ge and Sn), BEB on Hartree–Fock's levels is off by a mean of 1.54 Å² (20.6%), and it misses the limits that were set beforehand (20% in values, 50% in their differences, and 85% of those with the right sign). Its mean signed error is -9.8%, and its largest is 3.71 Å². Its differences between related molecules are 38% off, and 10 of the 11 that are clearly not zero have the right sign. On those 13, BEB on G₀W₀'s levels is off by 22.7%, and misses the limits too. On 7 more (alcohols, oxides of nitrogen and C2H2), which are too few to judge, the two are off by 12.5% and 20.6%, or 16.1% and 19.5% with a rough value for SiMe4.", "The rates, and the cross sections away from the peak, aren't checked.", "On 240 measured photoelectron bands up to 20 eV, of 50 small closed-shell molecules with no metal (matched in order), G₀W₀ is off by a mean of 0.24 eV (1.6%) and at most 1.0 eV, which passes the limit of 3% that was set beforehand. On 58 measured first bands of closed shells, many with heavy atoms, G₀W₀ is off by a mean of 0.15 eV (1.3%) and at most 0.5 eV, which passes the limit of 3% that was set beforehand. Radicals' aren't checked.", "On 16 measured polarisabilities (of hydrides, halides, three metallocenes and OsO4), ωB97M-V is off by a mean of 0.31 Å³ (3.6%), which passes the limit of 6% that was set beforehand, as do its trends. It had no case like this one, so this counts as unchecked."], "vertical_ionisation_energy_eV": {"ωB97M-V": 5.43, "PBE0-D3(BJ)": 5.54, "r²SCAN-D4": 5.67, "B2GP-PLYP-D3(BJ)": 5.44, "CCSD(T)": 5.49}, "Hartree–Fock_orbitals_[binding_eV,kinetic_eV,electrons]": [[5.5, 12.6, 1, "moved to the ionisation energy"], [8.9, 17.6, 1], [9.6, 17.4, 1], [12.7, 14.6, 1], [13.5, 14.6, 1], [14.2, 14.8, 2], [14.5, 14.6, 2], [23.7, 10.1, 2], [31.1, 353.0, 10], [122.3, 166.7, 6], [178.4, 88.7, 2]], "BEB_cross_section_Å²": {"8 eV": 1.24, "10 eV": 2.13, "12 eV": 3.09, "15 eV": 4.42, "20 eV": 6.6, "30 eV": 8.83, "50 eV": 9.9, "70 eV": 9.62, "100 eV": 8.76, "200 eV": 6.48, "500 eV": 3.75, "1000 eV": 2.3}, "its_peak": {"eV": 52, "Å²": 9.9}, "BEB_rate_coefficient_for_Maxwellian_electrons_m³_per_s": {"kT = 2 eV": {"value": 2.8e-15, "with_the_methods'_highest_and_lowest_ionisation_energies": [2.4e-15, 2.8e-15]}, "kT = 3 eV": {"value": 1e-14, "with_the_methods'_highest_and_lowest_ionisation_energies": [9e-15, 1e-14]}, "kT = 5 eV": {"value": 3.4e-14, "with_the_methods'_highest_and_lowest_ionisation_energies": [3.2e-14, 3.4e-14]}, "kT = 10 eV": {"value": 1.1e-13, "with_the_methods'_highest_and_lowest_ionisation_energies": [1e-13, 1.1e-13]}}, "on_G₀W₀'s_levels": {"G₀W₀_levels_[binding_eV,kinetic_eV,electrons,make-up]": [[5.5, 14.0, 1, "89% Ga 4p"], [9.2, 18.7, 1, "47% Ga 4s, 26% As 4p"], [9.6, 18.5, 1, "39% Ga 4s, 32% As 4p"], [12.3, 15.9, 1, "40% Ga 4s, 40% As 4p"], [12.8, 15.7, 1, "36% As 4p, 35% Ga 4s"], [13.4, 14.9, 2, "52% H 1s, 46% As 4p"], [13.7, 15.0, 2, "44% As 4p, 38% H 1s"], [21.1, 11.9, 2, "60% As 4s, 33% H 1s"], [25.5, 354.8, 10, "100% Ga 3d"], [104.5, 165.7, 6, "100% Ga 3p", "DFT's"], [155.3, 88.0, 2, "100% Ga 3s", "DFT's"]], "BEB_cross_section_Å²": {"8 eV": 1.14, "10 eV": 1.95, "12 eV": 2.86, "15 eV": 4.38, "20 eV": 6.65, "30 eV": 9.1, "50 eV": 10.3, "70 eV": 10.1, "100 eV": 9.2, "200 eV": 6.87, "500 eV": 4.02, "1000 eV": 2.49}, "its_peak": {"eV": 52, "Å²": 10.3}, "BEB_rate_coefficient_for_Maxwellian_electrons_m³_per_s": {"kT = 2 eV": 2.6e-15, "kT = 3 eV": 9.6e-15, "kT = 5 eV": 3.3e-14, "kT = 10 eV": 1.1e-13}, "agreement": "Its first level, at 5.47 eV, is 1% above ωB97M-V's vertical ionisation energy without its spin–orbit shift. Its peak is 4% above that on Hartree–Fock's levels, and its rate at kT = 3 eV is 5% below theirs."}, "in_ωB97M-V": {"dipole_moment_D": 1.52, "mean_polarisability_Å³": 14.9}, "atoms_in_ωB97X-D3(BJ)_Å": "Ga 0.000 0.000 0.000; As 0.422 -1.518 2.253; H 0.531 -0.355 3.211; H -0.541 -2.320 3.106; H 1.662 -2.234 2.752", "run_times": ["ωB97X-D3(BJ) relaxations of a neutral species, with its vibrations, and its single points in four functionals and with spin–orbit coupling, and its ions at that structure, its Hartree–Fock orbitals and its dipole in small fields, in PySCF (5 atoms): 436 s on 4 vCPUs (AMD EPYC).", "ωB97X-D3(BJ) single points of a neutral and its cation, with the neutral's Hartree–Fock orbitals and G0W0 levels, in PySCF (5 atoms): 57 s on 4 vCPUs (AMD EPYC)."]}